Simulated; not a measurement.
{"formula": "NaAgNpCl6", "space_group": "P-31c", "property": "magnetic ground state among collinear orders", "method": {"name": "r²SCAN+U (U = 1 eV on Np)", "program": "dft", "known_error": "Our tests don't give its error for the magnetic order of a compound of Np or Pu, and it can choose the wrong order, or give one to a crystal that really has none."}, "notes": ["The moments are spins alone, and a site's is that within a sphere whose radius is about 0.4 of its atom's shortest bond.", "The values with spin–orbit coupling rest on a further run, with no atom moved and the spins started along c. All the others leave it out. A small change in an actinide's spin doesn't show that the coupling matters little.", "The moments on neptunium are the spins alone, without the orbital moment, which opposes the spin and is usually as large or larger. The real moments on neptunium, and their order, may be quite different, or they may vanish.", "This is the lowest state found from seven collinear starts.", "With spin–orbit coupling a gap in r²SCAN+U is usually too narrow, so it needn't be nearer the real one than the gap without."], "caution": "Some of these results are doubtful; see the notes after them.", "structure": {"cell": {"a": 6.837, "c": 11.953}, "sites": [["Na", "2c", "1/3", "2/3", 0.25], ["Ag", "2b", 0, 0, 0], ["Np", "2d", "2/3", "1/3", 0.25], ["Cl", "12i", 0.0183, 0.3494, 0.6257]], "relaxed_in": "r²SCAN+U (U = 1 eV on Np)", "starting_structure": "a calculated one from the Alexandria database"}, "values": {"magnetic_order": "ferromagnetic", "kind_of_order_is_decided_in_this_method": false, "net_moment_μB_per_formula_unit": 3.0, "magnetisation_T": 0.14, "site_moments_μB": {"Np": 2.89}, "with_spin_orbit": {"sizes_of_spin_moments_μB": {"Np": 2.74}, "net_spin_moment_μB_per_formula_unit": 2.87}, "without_it_on_the_same_k_points": {"sizes_of_spin_moments_μB": {"Np": 2.89}, "net_spin_moment_μB_per_formula_unit": 3.0}}, "ground_state": {"method": "r²SCAN+U", "program": "dft", "energy_above_hull_meV_per_atom": 5}, "notes_on_the_results": {"notes": ["The lowest orders that were compared lie within 1 meV per magnetic atom of each other, so in this method the crystal would order only below about 10 K, if at all, unless other pairs of spins couple more strongly.", "The magnetic order is undecided, since the lowest states are too close to rank with confidence. One of them has opposed spins and no net moment, and the values are for another.", "The electrons with a U may settle in several states, and this is the lowest that a search found in this cell."]}}